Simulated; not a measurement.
{"formula": "C26H48N2O4", "space_group": "P-1", "property": "relaxed structure and formation energy", "method": {"name": "r²SCAN+rVV10", "program": "dft", "known_error": "On molecular and organic crystals with hydrogen in our tests, none with a Hubbard U, it put 14 formation energies 0.1 eV per atom below their measured enthalpies, and made volumes 5% too small, on average. Its competing phases and elements may have used any of our builds. Put on one zero, their energies agreed within 0.13 meV per atom in nine of ten, but about one magnetic run in fifty ended in another state."}, "notes": ["The hull is built from a list of measured and predicted phases of these elements, in the same method. Most of those were relaxed by a learned potential and then loosely by DFT, which in a few left the potential's cell as it was.", "The formation energy leaves out zero-point energy, which matters with so much hydrogen.", "The cohesive energy is relative to free atoms, and not to free molecules.", "An organic compound can lie far above the hull and still keep, since its bonds change only over high barriers.", "The groups are judged by their atoms' distances, and leave out bonds to metals.", "A label such as C1 counts that element's sites, in the structure's order.", "The formation energy is relative to graphite, H₂ molecules, O₂ molecules and N₂ molecules.", "Our list of phases has no other structure of this formula, so none was compared.", "In a crystal of molecules, the gap in r²SCAN+rVV10 was typically 35 to 45% narrower than by G₀W₀ in our tests."], "structure": {"cell": {"a": 5.388, "b": 6.745, "c": 17.845, "alpha": 92.46, "beta": 90.58, "gamma": 104.77}, "sites": [["C", "2i", 0.0339, 0.1729, 0.364], ["C", "2i", 0.0501, 0.3996, 0.3798], ["C", "2i", 0.1092, 0.0288, 0.125], ["C", "2i", 0.186, 0.9353, 0.6893], ["C", "2i", 0.2021, 0.1623, 0.7043], ["C", "2i", 0.2757, 0.5056, 0.4315], ["C", "2i", 0.3014, 0.7341, 0.4458], ["C", "2i", 0.3301, 0.3829, 0.1827], ["C", "2i", 0.3216, 0.5911, 0.9763], ["C", "2i", 0.3319, 0.1593, 0.1705], ["C", "2i", 0.4225, 0.2713, 0.7575], ["C", "2i", 0.4341, 0.4976, 0.7719], ["C", "2i", 0.4567, 0.2978, 0.9859], ["H", "2i", 0.0321, 0.2473, 0.9149], ["H", "2i", 0.0145, 0.0943, 0.4171], ["H", "2i", 0.0206, 0.1795, 0.7277], ["H", "2i", 0.0652, 0.4779, 0.3268], ["H", "2i", 0.1295, 0.5843, 0.5953], ["H", "2i", 0.1283, 0.7613, 0.4711], ["H", "2i", 0.1557, 0.3934, 0.2118], ["H", "2i", 0.1672, 0.8582, 0.7426], ["H", "2i", 0.2165, 0.1574, 0.3408], ["H", "2i", 0.179, 0.6654, 0.9561], ["H", "2i", 0.2217, 0.2391, 0.6509], ["H", "2i", 0.2566, 0.4292, 0.4848], ["H", "2i", 0.2597, 0.5118, 0.8007], ["H", "2i", 0.3198, 0.4525, 0.1289], ["H", "2i", 0.3301, 0.8148, 0.3935], ["H", "2i", 0.3337, 0.0868, 0.2242], ["H", "2i", 0.3675, 0.9187, 0.6656], ["H", "2i", 0.3949, 0.7432, 0.2659], ["H", "2i", 0.4053, 0.1948, 0.8109], ["H", "2i", 0.4529, 0.4826, 0.4071], ["H", "2i", 0.4178, 0.134, 0.9731], ["H", "2i", 0.4299, 0.5695, 0.7181], ["H", "2i", 0.4636, 0.8047, 0.4837], ["H", "2i", 0.5089, 0.1438, 0.1437], ["O", "2i", 0.067, 0.9093, 0.9006], ["O", "2i", 0.1237, 0.8362, 0.1156], ["N", "2i", 0.28, 0.3892, 0.9625]], "relaxed_in": "r²SCAN+rVV10", "before_relaxation": {"source": "a measured one from the Crystallography Open Database", "space_group": "P-1", "cell": {"a": 5.457, "b": 6.866, "c": 18.98, "alpha": 95.22, "beta": 90.87, "gamma": 104.42}, "sites": [["C", "2i", 0.0301, 0.1863, 0.3603], ["C", "2i", 0.0509, 0.4111, 0.378], ["C", "2i", 0.1036, 0.0487, 0.1236], ["C", "2i", 0.1912, 0.9207, 0.6906], ["C", "2i", 0.2082, 0.1447, 0.7084], ["C", "2i", 0.2737, 0.5152, 0.4285], ["C", "2i", 0.2994, 0.7403, 0.4457], ["C", "2i", 0.3228, 0.4013, 0.1813], ["C", "2i", 0.3233, 0.5847, 0.9765], ["C", "2i", 0.3248, 0.1799, 0.168], ["C", "2i", 0.4329, 0.2554, 0.7577], ["C", "2i", 0.4448, 0.4791, 0.7739], ["C", "2i", 0.4602, 0.3015, 0.9859], ["H", "2i", 0.01, 0.214, 0.9109], ["H", "2i", 0.0118, 0.1199, 0.4048], ["H", "2i", 0.0502, 0.1591, 0.7308], ["H", "2i", 0.0686, 0.4778, 0.3336], ["H", "2i", 0.1075, 0.5719, 0.6004], ["H", "2i", 0.1451, 0.761, 0.4675], ["H", "2i", 0.1676, 0.4125, 0.206], ["H", "2i", 0.1741, 0.8537, 0.7349], ["H", "2i", 0.1894, 0.1698, 0.3392], ["H", "2i", 0.2017, 0.65, 0.9603], ["H", "2i", 0.22, 0.2105, 0.6638], ["H", "2i", 0.2543, 0.4495, 0.4731], ["H", "2i", 0.291, 0.4921, 0.7989], ["H", "2i", 0.3203, 0.4591, 0.1355], ["H", "2i", 0.3248, 0.8076, 0.402], ["H", "2i", 0.3283, 0.1246, 0.2143], ["H", "2i", 0.3509, 0.9058, 0.6693], ["H", "2i", 0.4085, 0.7587, 0.2644], ["H", "2i", 0.4208, 0.1914, 0.8026], ["H", "2i", 0.4315, 0.4958, 0.4072], ["H", "2i", 0.4378, 0.1598, 0.9765], ["H", "2i", 0.4427, 0.5398, 0.7286], ["H", "2i", 0.445, 0.7973, 0.4786], ["H", "2i", 0.4829, 0.1715, 0.1445], ["O", "2i", 0.071, 0.8952, 0.8996], ["O", "2i", 0.1215, 0.859, 0.1131], ["N", "2i", 0.284, 0.3854, 0.9628]]}}, "values": {"formation_energy_eV_per_atom": -0.253, "energy_above_hull_meV_per_atom": 82, "cohesive_energy_eV_per_atom": 4.42, "band_gap_eV": 3.44, "gap_is_direct": false, "least_direct_gap_eV": 3.48, "density_g_per_cm3": 1.2, "volume_Å3_per_atom": 7.83, "magnetic_order": "none", "covalent_groups_of_non_metals_per_formula_unit": {"C11H22O2": 2, "C4H4N2": 1}, "dimensions_of_bonding": 0, "is_polar": false, "nearest_neighbours_Å": {"H–O": 1.02, "C–H": 1.08, "C–O": 1.22, "C–N": 1.33}, "neighbours": {"C1, C2, C4, C5, C6, C8, C10, C11 and C12": "2 H at 1.09 to 1.10 Å (104 to 106° apart) and 2 C at 1.50 to 1.52 Å (C–C–C 111 to 115°)", "C3": "2 O at 1.22 and 1.32 Å (123° apart) and 1 C at 1.50 Å", "C7": "3 H at 1.09 Å and 1 C at 1.52 Å", "C9 and C13": "1 H at 1.08 to 1.09 Å, 1 N at 1.33 Å and 1 C at 1.39 Å (N–C–C 121°)", "H1": "1 O at 1.02 Å, facing 1 N at 1.64 Å (O–H···N 178°)", "H2, H3, H4, H5, H6, H7, H8, H9, H10, H11, H12, H13, H14, H15, H16, H17, H18, H19, H20, H21, H22, H23 and H24": "1 C at 1.08 to 1.10 Å", "O1": "1 C at 1.22 Å", "O2": "1 H at 1.02 Å and 1 C at 1.32 Å", "N": "2 C at 1.33 Å (118° apart)"}, "lowest_mixture_of_other_formulas": [{"formula": "CH4", "space_group": "I-43m", "share_of_atoms": 0.531, "formation_energy_eV_per_atom": -0.258, "structure_is_from": "the Materials Project"}, {"formula": "C", "share_of_atoms": 0.219}, {"formula": "NH3·H2O", "space_group": "Pbca", "share_of_atoms": 0.175, "formation_energy_eV_per_atom": -0.675}, {"formula": "H2O", "space_group": "R-3", "share_of_atoms": 0.075, "formation_energy_eV_per_atom": -1.067, "structure_is_from": "the Materials Project"}], "energy_above_that_mixture_meV_per_atom": 82}, "measured": ["Measured at 180 K: a = 5.457 Å, b = 6.866 Å, c = 18.980 Å, α = 95.22°, β = 90.87° and γ = 104.42° (Bond, CrystEngComm, 2006; COD 7203241). The relaxed volume is 8.6% smaller. In the measured cell, the relaxed fractional coordinates put every atom but H within 0.18 Å of its measured place, and every H within 0.35 Å. A measured place of H is often rough, above all where it was found with X-rays, which hardly see H and put it too near the atom that it is bonded to."], "notes_on_the_results": {"notes": ["DFT reaches this structure both by itself and after a learned potential has taken the relaxation's first steps. No distortion of lower symmetry was looked for, except any that an order of spins or orbitals brings, so the crystal may be unstable against one.", "Its volume ends 9% smaller than in the measured structure from which it began. The calculation leaves out thermal and zero-point expansion.", "The strongest bonds, judged by their lengths, form separate C₁₁H₂₂O₂ and C₄H₄N₂ groups, and the shortest contact between those is H–N at 1.64 Å. Between atoms other than H it is O–N at 2.66 Å.", "No moments survive from a start with parallel spins.", "The band gap is indirect, from the zone-boundary point k = (0.5, 0, −0.5) to the zone-boundary point k = (0, 0.5, −0.5). The least direct gap lies at a point near k = (0, 0.22, −0.33). Here k is in the reciprocal axes of the conventional cell."]}, "run_times": {"relaxation_and_ground_state": ["The learned potential PET-MAD, first guess at the structure, which DFT may not use (80 atoms): 44 s on 4 vCPUs (AMD EPYC).", "r²SCAN+rVV10 single point, 2 runs (80 atoms, 16 k-points, spin-polarised): 13 to 17 s each on 16 vCPUs (AMD EPYC).", "r²SCAN+rVV10 relaxation, 5 runs (80 atoms): from 11 s (18 k-points, 2 steps) to 28 s (70 k-points, 2 steps) on 16 vCPUs (AMD EPYC), summing to 1.8 min.", "r²SCAN+rVV10 single point with band energies, 2 runs (80 atoms, 18 k-points): 24 s (bands at 67 k-points) and 24 s (bands at 44 k-points) on 16 vCPUs.", "Together these used 52 vCPU-minutes."]}}